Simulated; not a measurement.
{"formula": "Y6CoCl10", "space_group": "P-1", "property": "relaxed structure and formation energy", "method": {"name": "r²SCAN+rVV10", "program": "dft"}, "notes": ["The hull is built from a list of measured and predicted phases of these elements, in the same method. Most of those were relaxed by a learned potential and then loosely by DFT, which in a few left the potential's cell as it was.", "In our tests the cohesive energies of 22 transition metals missed by 0.4 eV per atom on average, and a compound carries its elements' errors in proportion.", "A label such as Y1 counts that element's sites, in the structure's order.", "Our list of phases has no other structure of this formula, so none was compared.", "Its gap is called direct or indirect in the zone of the magnetic cell, which is twice as large as the crystal's primitive cell and folds its bands.", "Without a U, the gap in r²SCAN+rVV10 of a compound with moments on an open d shell can be several times too narrow.", "r²SCAN+rVV10 can choose the wrong magnetic order, or give one to a crystal that really has none."], "values": {"formation_energy_eV_per_atom": -2.197, "energy_above_hull_meV_per_atom": 0, "cohesive_energy_eV_per_atom": 4.79, "band_gap_eV": 0.34, "gap_is_direct": false, "least_direct_gap_eV": 0.4, "density_g_per_cm3": 3.47, "volume_Å3_per_atom": 26.67, "magnetic_order": "antiferromagnetic", "kind_of_order_is_decided_in_this_method": true, "net_moment_μB_per_formula_unit": 0.0, "dimensions_of_bonding": 3, "is_polar": false, "nearest_neighbours_Å": {"Y–Co": 2.49, "Y–Cl": 2.63}, "neighbours": {"Y1 and Y2": "1 Co at 2.49 to 2.60 Å, 5 Cl at 2.68 to 2.85 Å and 4 Y at 3.53 to 3.73 Å", "Y3": "1 Co at 2.62 Å and 5 Cl at 2.63 to 2.87 Å", "Co": "6 Y (2 at 2.49, 2 at 2.60 and 2 at 2.62 Å) [octahedron]", "Cl1, Cl2 and Cl3": "3 Y at 2.73 to 2.84 Å", "Cl4": "2 Y at 2.63 and 2.68 Å (83° apart)", "Cl5": "4 Y (1 at 2.82, 2 at 2.85 and 1 at 2.87 Å)"}, "lowest_mixture_of_other_formulas": [{"formula": "Y2Cl3", "space_group": "C2/m", "share_of_atoms": 0.588, "formation_energy_eV_per_atom": -2.239, "structure_is_from": "the Materials Project"}, {"formula": "YCl3", "space_group": "Cmcm", "share_of_atoms": 0.235, "formation_energy_eV_per_atom": -2.705, "structure_is_from": "our own calculations"}, {"formula": "YCoCl", "space_group": "R-3m", "share_of_atoms": 0.176, "formation_energy_eV_per_atom": -1.331, "structure_is_from": "Alexandria"}], "energy_above_that_mixture_meV_per_atom": -8}, "structure": {"cell": {"a": 6.975, "b": 8.557, "c": 8.702, "alpha": 109.69, "beta": 97.19, "gamma": 106.88}, "sites": [["Y", "2i", 0.0251, 0.6991, 0.9034], ["Y", "2i", 0.1332, 0.0503, 0.7481], ["Y", "2i", 0.3766, 0.1495, 0.1934], ["Co", "1a", 0, 0, 0], ["Cl", "2i", 0.0912, 0.3735, 0.8285], ["Cl", "2i", 0.1986, 0.7336, 0.6417], ["Cl", "2i", 0.2575, 0.0854, 0.4615], ["Cl", "2i", 0.3663, 0.4727, 0.2814], ["Cl", "2i", 0.4463, 0.8212, 0.0809]], "relaxed_in": "r²SCAN+rVV10", "before_relaxation": {"source": "a guess, made by putting other elements into another crystal's structure, and relaxing or resizing it with learned potentials", "space_group": "P-1", "cell": {"a": 7.025, "b": 8.696, "c": 8.718, "alpha": 108.92, "beta": 96.86, "gamma": 106.4}, "sites": [["Y", "2i", 0.0312, 0.6947, 0.9004], ["Y", "2i", 0.1324, 0.0515, 0.7546], ["Y", "2i", 0.3657, 0.1459, 0.19], ["Co", "1a", 0, 0, 0], ["Cl", "2i", 0.0912, 0.3719, 0.8313], ["Cl", "2i", 0.2143, 0.7437, 0.6492], ["Cl", "2i", 0.2477, 0.0858, 0.4593], ["Cl", "2i", 0.3529, 0.4639, 0.2819], ["Cl", "2i", 0.4508, 0.8243, 0.0801]]}}, "notes_on_the_results": {"notes": ["DFT reaches this structure both by itself and after a learned potential has taken the relaxation's first steps. No distortion of lower symmetry was looked for, except any that an order of spins or orbitals brings, so the crystal may be unstable against one.", "Through its 5 Cl, Y1 shares edges with 2 Y, and corners with 6 Y (Y–Cl–Y 81 to 178°). Through its 5 Cl, Y2 shares edges with 2 Y, and corners with 7 Y (Y–Cl–Y 81 to 178°). Through its 5 Cl, Y3 shares edges with 3 Y, and corners with 5 Y (Y–Cl–Y 81 to 175°). That count leaves out Co.", "The formation energy is relative to hcp Y (ferromagnetic in r²SCAN+rVV10, unlike the real metal; the moments lower that metal by about 40 meV per Y atom), ferromagnetic fcc Co (lower in r²SCAN+rVV10 than its usual form) and Cl₂ molecules.", "The YCl₃ in the mixture lies 29 meV per atom below a measured form, which is in space group C2/m (COD 1528118)."], "on_the_method": {"known_error": "On compounds with a large volume per atom in our tests, it missed measured formation enthalpies by 0.06 eV per atom and volumes by 1.7% on average. Its competing phases and elements may have used any of our builds. Put on one zero, their energies agreed within 0.13 meV per atom in nine of ten, but about one magnetic run in fifty ended in another state."}}, "run_times": {"relaxation_and_ground_state": ["The learned potential PET-OMat, first guess at the structure, which DFT may not use (17 atoms): 10 s on 4 vCPUs (AMD EPYC).", "r²SCAN+rVV10 single point, 28 runs: from 9 s (17 atoms, 36 k-points, light settings) to 2.2 min (34 atoms, 24 k-points, spin-polarised, light settings) on 16 vCPUs, summing to 17 min.", "r²SCAN+rVV10 relaxation, 2 runs (17 atoms, spin-polarised): 35 s (36 k-points, 5 steps) and 3.1 min (96 k-points, 8 steps) on 16 vCPUs (Intel Xeon).", "r²SCAN+rVV10 single point with band energies, 2 runs (34 atoms, 60 k-points, spin-polarised): 3.7 min (bands at 89 k-points) and 3.9 min (bands at 126 k-points) on 16 vCPUs (Intel Xeon).", "Together these used 7.5 vCPU-hours."]}}